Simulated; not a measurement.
{"formula": "Sc3Zr2In", "space_group": "Pmc2_1", "property": "orbital make-up of the electronic states", "method": {"name": "r²SCAN, with Löwdin's projections of the states", "program": "our DFT code", "known_error": "In our tests on 61 crystals, our DFT code and VASP agreed within 0.05 eV on a centre and 1 point on a share nine times in ten, but another choice of orbitals often changes a share by 10 to 60% of itself, and typically moves a centre by 0.1 eV, or by 0.3 for an early metal's d and 0.7 for a metal's p."}, "notes": ["Our DFT code projects the states on free atoms' orbitals, made orthogonal by Löwdin's method, and our own script averages over energy, so counts and shares are approximate.", "A shell's centre is the mean energy of the middle 80% of its filled states, over all its element's atoms, and its marks are the means around their 10% and 90% points. Its count includes its share of the bonds, so a formally empty shell has one too.", "Energies are from the Fermi level, and states are counted down to −17 eV. A shell may have gaps between its marks, so its centre is a mean and needn't be a level. Weight in a distant band can pull a mark far out, and the centre too.", "Densities of states are of both spins, and are converged to about 5%, except beside narrow peaks and in dips. Those at the Fermi level are averaged over about 0.1 eV, so beside a steep edge they take in its tail.", "The rest of the states lies in shells that aren't named, such as most elements' outer s, or in no orbital, as between the atoms. Most metals' empty p shells aren't projected on, so their neighbours' counts and shares take in part of that weight.", "The d shell of Sc is wide enough to take in part of the neighbours' states, so its weight in the filled states and at the Fermi level can be too high.", "These states are calculated without spin–orbit coupling, which would split In 5p."], "caution": "The crystal's structure or ground state is in some doubt; see the notes after the results.", "values": {"filled_shells": {"Sc 3d": {"electrons_per_atom": 1.8, "centre_eV": -1.05, "lower_mark_eV": -2.7, "upper_mark_eV": -0.2}, "Zr 4d": {"electrons_per_atom": 3.2, "centre_eV": -1.12, "lower_mark_eV": -2.4, "upper_mark_eV": -0.3}, "In 5s": {"electrons_per_atom": 1.2, "centre_eV": -5.73, "lower_mark_eV": -7.2, "upper_mark_eV": -2.5}, "In 5p": {"electrons_per_atom": 2.6, "centre_eV": -2.05, "lower_mark_eV": -4.5, "upper_mark_eV": -0.5}}, "states_at_the_fermi_level_per_eV_per_atom": 0.68, "mean_states_per_eV_per_atom_in_ranges_from_the_fermi_level": {"−1.5 to 0 eV": 1.16, "−0.3 to 0 eV": 1.1, "0 to 0.3 eV": 0.78, "0 to 1.5 eV": 1.19}, "shares_at_the_fermi_level_percent": {"Sc 3d": 44, "Zr 4d": 36, "In 5p": 7, "the rest": 12}, "states_at_the_fermi_level_per_eV_per_atom_of_its_element": {"Sc 3d": 0.6, "Zr 4d": 0.74, "In 5s": 0.012, "In 5p": 0.28}}, "structure": {"cell": {"a": 4.98, "b": 9.625, "c": 5.879}, "sites": [["Sc", "2a", 0, 0.074, 0], ["Sc", "2a", 0, 0.2562, 0.4375], ["Sc", "2b", 0.5, 0.4168, 0.2521], ["Zr", "2a", 0, 0.4217, 0.9417], ["Zr", "2b", 0.5, 0.2477, 0.783], ["In", "2b", 0.5, 0.086, 0.3072]], "relaxed_in": "r²SCAN", "starting_structure": "a calculated one from the Alexandria database"}, "ground_state": {"method": "r²SCAN", "program": "our DFT code", "energy_above_hull_meV_per_atom": 106, "magnetic_order": "antiferromagnetic", "kind_of_order_is_decided_in_this_method": false}, "notes_on_the_results": {"notes": ["Within 1.5 eV of the Fermi level the density of states, per eV and atom and averaged over about 0.1 eV, is highest (1.65) at +1.30 eV. Within 1.5 eV of the Fermi level it is lowest (0.65) at +0.05 eV.", "The remaining notes are on the crystal's structure and ground state.", "The magnetic order is undecided, since the lowest states are too close to rank with confidence. DFT often gives a metal weak moments that the real one lacks, so this one's may not be real."]}, "run_times": {"this_property": ["Our DFT code, r²SCAN single point with density of states (24 atoms, 84 k-points, 546-point k-mesh for the density of states, spin-polarised): 7.5 min on 16 vCPUs (AMD EPYC)."]}}